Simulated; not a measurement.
{"material": "amorphous SiO₂/largely crystalline HfO₂ with an oxide layer of Ti", "family": "dipole layers between amorphous silica and largely crystalline hafnia", "design": {"dopant": "Ti", "codopant": null, "share": 50}, "added_cations_1e14_per_cm2": {"Ti": 7.26}, "method": "Learned potentials made this structure. NEP89 quenched the two films, and PET-MAD relaxed them, and then, with every mass set to 25 u, melted the middle of the stack at 5000 K, held it at 3200 K for 4.5 ps, cooled it to 1400 K in 9 ps and then to 100 K, and relaxed it. r²SCAN at 500 eV (PAW, Γ point, dipole correction) then relaxed it for up to 12 steps, towards 0.12 eV/Å. Atoms tagged 0 stayed where the potentials put them, and those tagged 2 moved as one body. The undoped stacks' and crystalline oxides' values were calculated beforehand in the DFT code, with the same PAW files. A threshold shift is the vacuum step of a blank, which is the same stack with a layer of HfO₂, less this stack's.", "check_against_measurements": "This method missed its check: for six elements, differences between mean shifts were 0.32 V off, where 0.25 was allowed and predicting no change gives 0.44. That supports a large change's direction, and not its size. The other quantities are unchecked. Measured with Ti alone, in other stacks: about +0.25 V for 1 nm of its oxide (Maeng et al., Applied Physics Letters 96, 082905, 2010).", "limits": "There is no silicon channel, gate metal or fixed charge, and the layer was put at the interface by hand. The potentials have no explicit long-range electrostatics. PET-MAD's energies favour large dipoles more than r²SCAN's do, so it probably exaggerates differences between layers. The slab's free faces can set its gap. The melt's height is fixed by an assumed volume for each oxide, which the added thickness mostly repeats.", "note": "This is one small glass. Its step scatters from glass to glass by 0.6 to 1.2 V, depending on the layer, so only the mean of many is a prediction. A state's shares are as the DFT code divides it among the atoms, and another division would give other shares.", "zero_of_the_shifts": "The blank only adds HfO₂ to HfO₂, which should shift nothing, yet its vacuum step lies 0.26 ± 0.05 V from that of the stack with no layer, for an unknown cause. So the zero of these shifts is unsure by about that much, and those from the blank were mostly more negative than the measured ones. This layer's mean shift is negative from the blank and positive from the stack with no layer, so the calculation doesn't show which way it moves a threshold.", "threshold_shift_of_all_cells_V": {"mean": -0.029, "standard_error": 0.062, "cells": 127, "mean_from_the_stack_with_no_layer": 0.234}, "r2SCAN": {"vacuum_step_hafnia_less_silica_eV": 0.218, "slab_gap_eV": 2.392, "highest_filled_state_shares": {"Si": 0.0, "O": 0.95, "Hf": 0.05, "Ti": 0.0}, "lowest_empty_state_shares": {"Si": 0.02, "O": 0.19, "Hf": 0.01, "Ti": 0.78}, "threshold_shift_V": -2.013, "largest_force_left_eV_per_angstrom": 0.441, "dopants": {"Ti": {"effective_coordination_number": 4.23, "oxygen_bond_angstrom": 1.868, "share_of_its_oxygens_on_Si": 0.38, "share_of_its_oxygens_on_Hf": 0.59}}, "Si_O_Si_bridges": 41, "oxygens_on_one_Si": 13, "O_O_bonds": 0}, "structure_from_the_learned_potentials": {"cell_angstrom": [10.5, 10.5, 29.0], "elements": "Si O O Si O O Si O O O O O O O O O O O Si Si O Si O O O O Si Si O O Si O O Si Si O Si O Si Si O O O O Si Si O O O O O O O Si Si O O O Si Si Si O O Si O O O Si O O O Si O O O O Hf O O O O Hf O O O O Hf O O O O O O Hf O Hf O O Hf O O O O Hf Hf Hf Hf Hf O Hf Hf Hf Hf O Hf Hf Hf O Hf O O O O Hf O Hf O O O O O O O O O O Hf O O Hf O Hf O O Ti O O O O Ti O Ti O O O O O O O Ti Ti O Ti Ti O Ti O O", "tags": "001001101000110110010000100110111011001001111000011011011100100101110101111211211112112222121222212212221121211121221122111221112212122211222112111111111111111111111111", "positions_angstrom": [[9.808, 4.388, 6.128], [6.827, 3.411, 7.922], [5.223, 8.737, 16.625], [0.954, 9.727, 6.575], [6.502, 7.398, 5.579], [4.964, 6.54, 9.912], [2.997, 4.487, 9.263], [2.878, 5.903, 8.484], [8.46, 7.441, 9.97], [0.759, 0.532, 5.589], [5.803, 4.938, 6.131], [9.678, 7.114, 7.583], [8.665, 5.05, 16.614], [4.36, 1.614, 11.54], [9.866, 4.404, 7.742], [3.355, 8.475, 9.38], [9.568, 1.28, 12.209], [4.779, 7.23, 7.416], [6.358, 0.833, 6.563], [8.539, 0.44, 11.289], [8.28, 4.0, 5.733], [10.03, 7.358, 6.02], [0.396, 3.266, 5.635], [7.738, 0.859, 7.462], [6.066, 4.239, 10.416], [0.888, 8.255, 5.894], [6.811, 3.658, 6.325], [8.414, 7.789, 11.602], [2.736, 10.074, 11.326], [4.859, 0.7, 7.279], [0.029, 3.494, 8.866], [5.281, 9.855, 10.574], [4.286, 9.615, 14.049], [3.263, 0.778, 7.714], [5.797, 3.278, 9.152], [3.384, 4.729, 10.82], [3.914, 7.117, 8.759], [10.159, 9.804, 7.597], [5.671, 0.908, 10.869], [6.037, 6.415, 6.774], [4.265, 3.652, 8.74], [9.662, 7.338, 12.523], [5.933, 1.717, 9.5], [1.596, 3.705, 8.98], [4.94, 5.3, 10.986], [0.844, 1.93, 6.44], [7.196, 6.24, 7.933], [6.655, 10.052, 5.582], [10.175, 5.834, 5.453], [1.739, 2.072, 11.356], [7.132, 7.17, 12.372], [2.39, 1.992, 7.003], [4.002, 7.92, 11.975], [2.942, 1.116, 10.906], [7.415, 8.677, 5.976], [8.464, 9.396, 11.667], [9.86, 3.206, 10.248], [3.081, 1.066, 9.281], [9.21, 0.554, 8.109], [8.287, 7.394, 8.351], [1.516, 5.223, 13.545], [6.299, 2.237, 5.718], [8.869, 8.301, 5.332], [3.893, 9.022, 10.836], [10.222, 1.77, 7.64], [7.499, 5.132, 14.13], [7.072, 1.031, 11.636], [7.729, 4.283, 15.528], [7.6, 8.695, 7.619], [9.025, 0.541, 9.703], [2.43, 9.941, 7.243], [6.429, 6.144, 13.451], [0.727, 5.548, 17.67], [6.318, 4.021, 16.331], [6.228, 5.378, 19.903], [6.195, 9.023, 23.657], [4.726, 0.187, 15.682], [2.648, 10.262, 16.213], [2.696, 9.026, 23.659], [4.521, 0.494, 17.9], [3.132, 6.239, 17.341], [6.185, 9.353, 18.436], [8.345, 2.821, 15.134], [4.441, 6.62, 21.654], [0.176, 8.258, 15.562], [1.215, 8.264, 17.879], [4.439, 2.623, 23.231], [9.693, 6.584, 23.616], [0.943, 9.345, 21.845], [2.693, 3.771, 23.668], [8.22, 2.676, 17.756], [6.19, 1.33, 23.601], [3.02, 7.453, 15.263], [2.693, 10.46, 22.125], [0.935, 1.375, 21.646], [6.195, 10.461, 22.128], [4.439, 1.37, 21.645], [6.656, 0.571, 15.781], [9.694, 10.465, 22.131], [9.695, 9.028, 23.663], [9.598, 8.104, 19.827], [4.444, 9.343, 21.84], [7.943, 1.374, 21.649], [4.445, 7.877, 23.235], [0.847, 1.664, 19.563], [7.976, 1.597, 19.564], [0.94, 2.623, 23.236], [0.915, 10.399, 15.244], [6.188, 3.771, 23.658], [9.674, 9.366, 18.383], [8.013, 6.969, 19.587], [9.64, 4.185, 18.176], [7.946, 7.877, 23.236], [2.938, 5.447, 19.928], [6.191, 5.211, 22.134], [2.692, 5.212, 22.141], [2.425, 4.306, 18.23], [6.286, 2.764, 19.492], [0.944, 7.879, 23.24], [9.691, 1.332, 23.606], [4.27, 1.885, 14.845], [0.804, 0.256, 18.086], [1.322, 1.638, 14.379], [9.693, 5.214, 22.142], [7.946, 6.623, 21.653], [2.644, 9.737, 18.214], [9.657, 0.207, 19.988], [6.135, 0.254, 19.993], [7.944, 4.097, 21.848], [7.947, 9.346, 21.843], [9.624, 2.75, 19.865], [2.693, 6.584, 23.612], [2.644, 2.724, 19.656], [2.689, 1.329, 23.596], [0.942, 4.098, 21.853], [6.196, 6.581, 23.606], [4.528, 6.637, 19.523], [4.006, 8.452, 18.896], [4.438, 4.094, 21.843], [7.941, 2.625, 23.235], [9.69, 3.774, 23.668], [4.469, 1.781, 19.535], [0.744, 5.876, 14.867], [0.939, 6.626, 21.658], [3.179, 8.33, 13.603], [5.295, 5.439, 12.526], [0.394, 4.273, 12.773], [2.606, 3.58, 16.349], [0.786, 3.06, 18.055], [4.683, 7.037, 16.237], [5.608, 6.808, 14.679], [0.367, 7.55, 13.874], [6.238, 7.985, 19.877], [7.919, 0.169, 18.093], [5.561, 6.145, 17.685], [9.598, 0.287, 15.963], [4.42, 3.604, 18.22], [9.176, 5.328, 19.699], [2.693, 0.242, 19.958], [2.752, 2.803, 14.816], [1.447, 6.866, 16.671], [7.907, 8.217, 17.93], [0.172, 2.699, 11.938], [6.054, 4.235, 18.142], [1.81, 6.688, 12.873], [8.169, 1.377, 16.278], [2.789, 4.288, 13.723], [1.443, 9.162, 13.627]]}, "structure_after_r2SCAN": {"cell_angstrom": [10.5, 10.5, 29.0], "elements": "Si O O Si O O Si O O O O O O O O O O O Si Si O Si O O O O Si Si O O Si O O Si Si O Si O Si Si O O O O Si Si O O O O O O O Si Si O O O Si Si Si O O Si O O O Si O O O Si O O O O Hf O O O O Hf O O O O Hf O O O O O O Hf O Hf O O Hf O O O O Hf Hf Hf Hf Hf O Hf Hf Hf Hf O Hf Hf Hf O Hf O O O O Hf O Hf O O O O O O O O O O Hf O O Hf O Hf O O Ti O O O O Ti O Ti O O O O O O O Ti Ti O Ti Ti O Ti O O", "tags": "001001101000110110010000100110111011001001111000011011011100100101110101111211211112112222121222212212221121211121221122111221112212122211222112111111111111111111111111", "positions_angstrom": [[9.808, 4.388, 6.128], [6.827, 3.411, 7.922], [5.229, 9.139, 16.142], [0.954, 9.727, 6.575], [6.502, 7.398, 5.579], [4.968, 6.552, 9.907], [2.989, 4.485, 9.265], [2.878, 5.903, 8.484], [8.401, 7.507, 9.956], [0.759, 0.532, 5.589], [5.803, 4.938, 6.131], [9.678, 7.114, 7.583], [8.041, 5.506, 16.905], [4.359, 1.626, 11.497], [9.866, 4.404, 7.742], [3.369, 8.493, 9.343], [9.572, 1.361, 12.202], [4.779, 7.23, 7.416], [6.358, 0.833, 6.563], [8.551, 0.547, 11.275], [8.28, 4.0, 5.733], [10.03, 7.358, 6.02], [0.396, 3.266, 5.635], [7.738, 0.859, 7.462], [6.07, 4.238, 10.406], [0.888, 8.255, 5.894], [6.811, 3.658, 6.325], [8.268, 7.922, 11.555], [2.742, 10.072, 11.308], [4.859, 0.7, 7.279], [0.006, 3.618, 8.983], [5.297, 9.862, 10.549], [4.144, 9.952, 13.708], [3.263, 0.778, 7.714], [5.797, 3.276, 9.149], [3.395, 4.734, 10.821], [3.914, 7.117, 8.759], [10.159, 9.804, 7.597], [5.674, 0.921, 10.854], [6.037, 6.415, 6.774], [4.265, 3.652, 8.74], [9.414, 7.334, 12.516], [5.935, 1.715, 9.478], [1.594, 3.737, 8.963], [4.948, 5.301, 10.967], [0.844, 1.93, 6.44], [7.196, 6.24, 7.933], [6.655, 10.052, 5.582], [10.175, 5.834, 5.453], [1.756, 2.117, 11.298], [6.858, 7.514, 12.228], [2.39, 1.992, 7.003], [3.925, 7.948, 11.952], [2.932, 1.134, 10.89], [7.415, 8.677, 5.976], [8.528, 9.497, 11.655], [9.834, 3.262, 10.316], [3.09, 1.038, 9.275], [9.21, 0.554, 8.109], [8.287, 7.394, 8.351], [1.353, 5.623, 13.413], [6.299, 2.237, 5.718], [8.869, 8.301, 5.332], [3.913, 9.03, 10.79], [10.222, 1.77, 7.64], [7.364, 5.849, 14.246], [7.061, 1.08, 11.632], [7.473, 4.808, 15.492], [7.6, 8.695, 7.619], [9.006, 0.577, 9.691], [2.43, 9.941, 7.243], [6.192, 6.533, 13.364], [0.456, 5.716, 17.396], [6.019, 4.23, 15.976], [6.069, 5.611, 19.491], [6.0, 9.216, 23.26], [4.576, 0.568, 15.317], [2.519, 10.698, 15.826], [2.502, 9.219, 23.261], [4.387, 0.734, 17.525], [2.818, 6.221, 16.754], [6.104, 9.601, 17.966], [8.35, 3.522, 15.004], [4.246, 6.814, 21.257], [-0.189, 8.788, 15.379], [1.039, 8.466, 17.63], [4.245, 2.816, 22.833], [9.498, 6.778, 23.218], [0.748, 9.538, 21.448], [2.498, 3.964, 23.271], [7.947, 2.974, 17.501], [5.996, 1.523, 23.204], [2.697, 8.042, 15.138], [2.499, 10.653, 21.728], [0.741, 1.568, 21.248], [6.0, 10.654, 21.731], [4.244, 1.563, 21.248], [6.464, 1.133, 15.307], [9.5, 10.658, 21.734], [9.5, 9.221, 23.266], [9.384, 8.259, 19.445], [4.249, 9.536, 21.442], [7.749, 1.567, 21.252], [4.25, 8.07, 22.838], [0.638, 1.795, 19.143], [7.764, 1.748, 19.183], [0.746, 2.816, 22.838], [0.654, 10.746, 15.07], [5.993, 3.964, 23.261], [9.507, 9.48, 17.99], [7.823, 7.105, 19.162], [9.419, 4.379, 18.038], [7.751, 8.07, 22.839], [2.792, 5.668, 19.48], [5.997, 5.404, 21.737], [2.497, 5.405, 21.744], [2.218, 4.452, 17.892], [6.101, 2.984, 19.181], [0.749, 8.072, 22.843], [9.496, 1.525, 23.209], [4.076, 2.183, 14.286], [0.565, 0.46, 17.455], [1.073, 2.072, 13.915], [9.498, 5.408, 21.744], [7.752, 6.816, 21.256], [2.477, 9.963, 17.747], [9.508, 0.372, 19.546], [5.981, 0.456, 19.577], [7.749, 4.29, 21.451], [7.752, 9.539, 21.446], [9.429, 2.904, 19.544], [2.499, 6.777, 23.214], [2.437, 2.865, 19.279], [2.494, 1.522, 23.199], [0.748, 4.291, 21.456], [6.002, 6.774, 23.209], [4.387, 6.88, 19.176], [3.797, 8.482, 18.089], [4.244, 4.287, 21.446], [7.747, 2.818, 22.838], [9.496, 3.967, 23.27], [4.31, 2.011, 19.164], [0.487, 6.285, 14.7], [0.744, 6.819, 21.26], [2.953, 8.71, 13.388], [5.336, 5.476, 12.491], [0.448, 4.48, 12.665], [2.453, 3.39, 16.159], [0.54, 3.247, 17.725], [4.366, 7.46, 16.028], [5.145, 7.171, 14.414], [0.113, 7.963, 13.731], [6.045, 8.217, 19.419], [7.772, 0.403, 17.614], [5.244, 6.369, 17.299], [9.324, 0.917, 15.321], [4.244, 3.812, 17.921], [9.111, 5.555, 19.546], [2.447, 0.359, 19.508], [2.639, 3.17, 14.473], [1.222, 7.044, 16.445], [7.768, 8.416, 17.522], [0.319, 2.686, 12.258], [5.883, 4.456, 17.815], [1.568, 7.093, 12.724], [7.953, 1.892, 15.887], [2.718, 4.914, 13.826], [1.156, 9.56, 13.419]]}, "run_times": ["melt and quench of 2 cells with the learned potential PET-MAD, 64 runs (168 atoms): 2,288 to 5,323 s each on 4 vCPUs (AMD EPYC, Intel Xeon).", "r²SCAN relaxation, 128 runs (168 atoms): 71 to 881 s each on 16 vCPUs (AMD EPYC, Intel Xeon).", "HSE06 single point, 4 runs (168 atoms): 429 to 846 s each on 16 vCPUs (AMD EPYC, Intel Xeon)."]}